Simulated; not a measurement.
{"formula": "Cu2(OH)3Cl", "space_group": "P2_1/m", "property": "lattice thermal conductivity", "of": {"temperature_K": 600}, "method": {"name": "the phonons' Boltzmann equation with three-phonon, four-phonon and isotope scattering but none by spins, and wave-like tunnelling between branches, on forces from r²SCAN+rVV10", "program": "The DFT code, phono3py 4.13 and FourPhonon 1.3, with our own scripts for the force constants", "known_error": "In our tests near 300 K, some in PBEsol, crystals that were too anharmonic for this method or had imaginary modes came out at 0.3 to 4 times the measured value."}, "notes": ["The crystal is taken as perfectly ordered, and any mixing of its elements on one kind of site, as in a solid solution, would usually lower the conductivity, and greatly if their masses differ widely.", "The forces are those of the antiferromagnetic state that was calculated, at 0 K. Heat that the spins carry is left out, and so is their scattering of phonons. That scattering would lower the lattice's part, above all where the spins are disordered. In our test at 300 K, MnF₂, MnO and MnTe, and NiO and Fe₂O₃ with a U, came out at 0.7 to 1.4 times their measured conductivities, but Cr₂O₃ at 3.4 times.", "An element's sites are numbered in the order in which the structure lists them.", "Wavevectors q are in the reciprocal axes of the conventional cell.", "The remaining notes are on the crystal's structure and ground state.", "Without a U, the gap in r²SCAN+rVV10 of a compound with moments on an open d shell can be several times too narrow.", "r²SCAN+rVV10 can choose the wrong magnetic order, or give one to a crystal that really has none."], "caution": "Some of these results are doubtful; see the notes after them.", "values": {"conductivity_W_per_m_K": null}, "structure": {"cell": {"a": 5.674, "b": 6.053, "c": 5.606, "beta": 93.36}, "sites": [["Cu", "2a", 0, 0, 0], ["Cu", "2e", 0.0134, 0.25, 0.4974], ["O", "2e", 0.8264, 0.25, 0.8759], ["O", "4f", 0.1428, 0.5056, 0.6843], ["H", "2e", 0.6671, 0.25, 0.9309], ["H", "4f", 0.3132, 0.5314, 0.6999], ["Cl", "2e", 0.3765, 0.25, 0.2103]], "relaxed_in": "r²SCAN+rVV10", "starting_structure": "a calculated one from the Materials Project"}, "ground_state": {"method": "r²SCAN+rVV10", "program": "dft", "energy_above_hull_meV_per_atom": 6, "magnetic_order": "antiferromagnetic"}, "notes_on_the_results": {"notes": ["The conductivity isn't settled, since the calculation gives its phonons a mean width of 19.5% of their frequencies, counting none as over 100%, which is too wide for the method, whose limit is 8%. That width may be the method's error, since the crystal has stiff bonds, with phonons up to 3637 cm⁻¹, and where such bonds swing, as in a molecular ion, this method can overstate four-phonon scattering. Without four-phonon scattering, whose calculated rates are unsure once they are so high, the mean width would be 3.8%. The fitted force constants give no imaginary phonon.", "Much of the heat would pass by tunnelling between modes, which this method overestimates in a crystal of weakly bound layers, chains or molecules. The solution itself came to 2.63 W/(m K), as a mean over directions. That and the figures below may be far off, and count as no values. In our tests, crystals that were too anharmonic mostly came out at 0.4 to 0.9 times their measured conductivities, but CuI at 4 times. The force constants were fitted to the forces in 40 randomly displaced supercells, with Born charges found by perturbation theory with PBEsol+U, on the crystal as relaxed in that, with a U of 7 eV on Cu.", "By direction, the solution came to 2.51 W/(m K) along a, 3.46 along b and 1.95 along c, and its principal values are 1.88, 2.56 and 3.46. The lowest lies 16° from the normal to a and b. The lowest isn't settled, since much of it is tunnelling between modes, which this method overestimates across weakly bound layers or chains.", "The heat capacity is 3.09 MJ/(m³ K). In displacements as large as classical thermal motion's, the cubic forces are 28% of the harmonic ones. The strongest bonds set that figure, which says little of a loosely held atom. Over all the modes, most of which carry little heat, the phonons' widths are on average 19.5% of their frequencies, and would be 3.8% without four-phonon scattering. Four-phonon collisions make 27% of the scattering of those that carry the heat.", "Half of the heat is carried by phonons below 59 cm⁻¹, and nine tenths below 200, in a spectrum that reaches 3637 and whose widest gap runs from 952 to 3479. Half is carried by free paths of over 6.7 nm, in modes that hold 1.0% of the heat capacity. Half is carried by phonons that are faster than 2.6 km/s, and half by those that live longer than 2.7 ps. These medians follow whichever modes still carry the heat, so more scattering can raise them.", "By frequency, in steps of 25 cm⁻¹ from zero, the shares of the heat are 8, 31, 22, 6, 4, 10, 5, 4 and 5%, with 5% above 225. By branch, counted from the lowest at each wavevector, the first 6 carry 16, 25, 23, 1, 1 and 0%, and the other 48 together 33%.", "These are the 8 modes with the largest shares of the heat on this mesh of 441 wavevectors, each with its number of equivalent wavevectors, its frequency, speed and lifetime, and their joint share: branch 3 at q = (0, 1/7, 0), ×2, 46 cm⁻¹, 5.7 km/s, 12 ps, 4.5%; branch 3 at q = (0, 1/7, 1/9), ×4, 55 cm⁻¹, 5.3 km/s, 6.2 ps, 3.2%; branch 3 at q = (0, 0, 1/9), ×2, 31 cm⁻¹, 4.7 km/s, 11 ps, 2.1%; branch 3 at q = (1/7, 1/7, 0), ×4, 54 cm⁻¹, 4.8 km/s, 4.5 ps, 2.1%; branch 2 at q = (0, 1/7, 1/9), ×4, 31 cm⁻¹, 3.0 km/s, 12 ps, 1.9%; branch 1 at q = (1/7, 1/7, 0), ×4, 28 cm⁻¹, 2.7 km/s, 13 ps, 1.9%; branch 2 at q = (0, 0, 1/9), ×2, 20 cm⁻¹, 2.9 km/s, 23 ps, 1.8%; branch 3 at q = (1/7, 1/7, −1/9), ×4, 60 cm⁻¹, 4.7 km/s, 4.4 ps, 1.7%. The modes nearest Γ also stand for the longer waves that the mesh misses, so their shares, and those of the lowest frequencies, depend on the mesh. The four-phonon rates are sampled at random, so the lifetime and share of a mode that is scattered mostly that way can be far off.", "It would be 32% higher without four-phonon scattering, the same with one isotope of each element, and the same by relaxation times, which treat every collision as resisting the flow. Tunnelling between modes gives 37% of it, or 0.98 W/(m K), which is left out of the shares of the heat above. Our own correction for the longest sound waves, which phono3py's mesh samples poorly, gives 8% of the conductivity. In grains of 100 nm, whose walls scatter every phonon, it is 2.38 W/(m K), or 90% as much. That includes 0.98 W/(m K) of tunnelling, which was calculated again with the walls' scattering added to the modes' widths. Of the heat in those grains, tunnelling aside, half is carried below 65 cm⁻¹ and nine tenths below 216, and the lowest three branches carry 59%. Tunnelling isn't calculated again for the mean values without four-phonon scattering and with one isotope of each element, but is held at 0.98 W/(m K).", "By the fitted force constants, the lowest optical mode at Γ is 90 cm⁻¹, with 70% of its kinetic energy on Cu (37% on Cu2 and 33% on Cu1) and 23% on Cl; and the lowest mode of the waves that double the cell, at q = (1/2, 0, 0), is 39 cm⁻¹, moving the atoms mostly along c, with 73% of its kinetic energy on Cu (37% on Cu2 and 36% on Cu1) and 21% on O (13% on O2). Under 40 cm⁻¹ the fit can be off by tens of cm⁻¹, and can hide a weak instability. A mode can be low because its atoms are heavy, so these shares needn't show which atom is held most loosely.", "At 600 K its phonons are strongly damped. Heat then also shifts their frequencies, which is left out, and can change the value by a third or more. The widths and the four-phonon share may be too high, and the conductivity too low, since the crystal has stiff bonds, with phonons up to 3637 cm⁻¹, and where such bonds swing, as in a molecular ion, this method can overstate four-phonon scattering. Hydrogen's zero-point motion is large, and its effect on the force constants is left out. In our test, r²SCAN gave LiH 1.5 times its measured conductivity, and NaH 3 times a pressed pellet's.", "A separate calculation of its harmonic spectrum, by frozen waves, found no imaginary mode at its own wavevectors.", "The remaining notes are on the crystal's structure and ground state.", "The crystal lies 6 meV per atom above another structure of this formula, one from the Materials Project in space group P2_1/c."]}, "run_times": {"this_property": ["Drawing of randomly displaced supercells: 3 s on 4 vCPUs (AMD EPYC).", "r²SCAN+rVV10 single point, 44 runs (spin-polarised): from 23 s (144 atoms, 4 k-points) to 3.3 min (180 atoms, 2×2×2 k-mesh) on 16 vCPUs, summing to 44 min.", "PBEsol+U single point, 2 runs (36 atoms, 24 k-points, spin-polarised): 13 to 15 s each on 4 vCPUs (AMD EPYC).", "PBEsol+U search for the lowest filling of the orbitals (36 atoms, 8 k-points, spin-polarised, light settings): 29 s on 4 vCPUs (AMD EPYC).", "PBEsol+U relaxation, 2 runs (36 atoms, spin-polarised): 16 s (24 k-points, 8 steps) and 18 s (120 k-points, 2 steps) on 16 vCPUs (AMD EPYC).", "PBEsol+U single point with band energies, 2 runs (36 atoms, 120 k-points, spin-polarised): 59 s (bands at 43 k-points) and 63 s (bands at 85 k-points) on 16 vCPUs (Intel Xeon).", "PBEsol+U DFPT permittivity and Born charges with their ground state (36 atoms, 48 k-points, further k-points of its own for the field's response, spin-polarised): 38 s on 16 vCPUs (AMD EPYC).", "phono3py and FourPhonon, phonon Boltzmann transport with three-phonon scattering and randomly sampled four-phonon processes, after a fit of force constants to given forces (18 atoms, 441 three-phonon q-points): 6.1 min on 16 vCPUs (AMD EPYC).", "Together these used 14 vCPU-hours."]}}